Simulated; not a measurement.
{"formula": "ZrTi3N4", "space_group": "Pm-3m", "property": "lattice thermal conductivity", "of": {"temperature_K": 600}, "method": {"name": "the phonons' Boltzmann equation with three-phonon, four-phonon and isotope scattering but none by electrons, and wave-like tunnelling between branches, on forces from r²SCAN", "program": "The DFT code, phono3py 4.13 and FourPhonon 1.3, with our own scripts for the force constants", "known_error": "In our test on six metals, against the lattice's part in published calculations that have the electrons' scattering, three came within 15% and three were about 2 to 4 times too high, and four carbides and nitrides that we checked for their high values were 4 to 9 times too high."}, "notes": ["The conductivity is the ordered model's. Scattering by disorder is left out, so the disordered alloy's may be several times lower, above all where it mixes unlike masses.", "The conductivity is a mean over directions, for the perfect lattice as it is at 0 K, whether or not that survives to this temperature.", "The force constants were fitted to the forces in 62 randomly displaced supercells, without the long-range forces of Born charges, which need a gap.", "In r²SCAN the crystal has no gap, or one of under 0.1 eV. Heat that electrons carry, which is most of a good metal's, is left out, and so is their scattering of phonons. In our test, InAs, InSb and black phosphorus, whose calculated gaps are under 0.1 eV, came within 13% of their measured conductivities. Cu, TiC and θ-TaN came within 15% of the lattice's part in published calculations that have that scattering, but W was 4 times as high. Al was about 2 to 3.5 times as high as published even without it. TiN, HfN, TaC and NbC, which were checked for their high values, were 4 to 9 times as high as published lattice parts.", "The strongest bonds set the cubic forces' share, which says little of a loosely held atom.", "The carriers' medians are weighted by the heat that each mode carries, and that of the free path needn't be the product of the other two. These medians follow whichever modes still carry the heat, so more scattering can raise them.", "Branches are counted from the lowest at each wavevector.", "The phonons' mesh has 1,331 wavevectors, and a listed mode's share of the heat is that of all its equivalent wavevectors together. The modes nearest Γ also stand for the longer waves that the mesh misses, so their shares, and those of the lowest frequencies, depend on the mesh. The four-phonon rates are sampled at random, so the lifetime and share of a mode that is scattered mostly that way can be far off.", "Tunnelling between branches is in the conductivity, and is left out of the shares of the heat and of the medians. Tunnelling isn't calculated again for any figure in grains, with one isotope or without four-phonon scattering.", "The grains' walls are taken to scatter every phonon.", "The heat capacity and the diffusivity too are the vibrations' alone.", "The supercells' electrons are smeared by 0.2 eV, which weakens any anomaly that comes from the Fermi surface.", "Wavevectors q are in the reciprocal axes of the conventional cell."], "caution": "Some of these results are doubtful; see the notes after them.", "structure": {"cell": {"a": 4.343}, "sites": [["Zr", "1a", 0, 0, 0], ["Ti", "3c", 0, 0.5, 0.5], ["N", "1b", 0.5, 0.5, 0.5], ["N", "3d", 0.5, 0, 0]], "relaxed_in": "r²SCAN", "starting_structure": "an ordered model of a disordered alloy, made by putting other elements into a structure from the Materials Project or the Crystallography Open Database and relaxing it with the learned potential PET-OMat"}, "values": {"conductivity_W_per_m_K": 11, "isotopically_pure_conductivity_W_per_m_K": 11, "conductivity_in_100_nm_grains_W_per_m_K": 6.9, "lattice_thermal_diffusivity_mm2_per_s": 2.8, "isochoric_heat_capacity_MJ_per_m3_K": 3.76, "heat_carriers": {"median_free_path_nm": 51, "median_speed_km_per_s": 4.9, "median_lifetime_ps": 9.5, "percent_of_heat_capacity_that_carries_half_the_heat": 0.67}, "frequency_below_which_heat_is_carried_cm-1": {"50%": 132, "90%": 210}, "percent_of_heat_by_frequency_cm-1": {"0 to 50": 12, "50 to 100": 23, "100 to 150": 40, "150 to 200": 14, "200 to 250": 6, "250 to 300": 2, "over 300": 4}, "percent_of_heat_by_branch": {"1": 30, "2": 28, "3": 27, "4": 2, "5": 2, "6": 2, "7 to 24": 9}, "modes_that_carry_the_most_heat": [{"branch": 3, "at": "q = (2/11, 1/11, 1/11)", "equivalent_wavevectors": 24, "frequency_cm-1": 146, "speed_km_per_s": 7.8, "lifetime_ps": 10, "percent_of_heat": 6.6}, {"branch": 1, "at": "q = (1/11, 0, 0)", "equivalent_wavevectors": 6, "frequency_cm-1": 36, "speed_km_per_s": 5.1, "lifetime_ps": 53, "percent_of_heat": 5.8}, {"branch": 2, "at": "q = (1/11, 0, 0)", "equivalent_wavevectors": 6, "frequency_cm-1": 36, "speed_km_per_s": 5.1, "lifetime_ps": 53, "percent_of_heat": 5.8}, {"branch": 3, "at": "q = (1/11, 1/11, 1/11)", "equivalent_wavevectors": 8, "frequency_cm-1": 103, "speed_km_per_s": 8.6, "lifetime_ps": 18, "percent_of_heat": 5.7}, {"branch": 1, "at": "q = (1/11, 1/11, 0)", "equivalent_wavevectors": 12, "frequency_cm-1": 51, "speed_km_per_s": 5.1, "lifetime_ps": 30, "percent_of_heat": 5.7}, {"branch": 1, "at": "q = (2/11, 1/11, 0)", "equivalent_wavevectors": 24, "frequency_cm-1": 79, "speed_km_per_s": 4.9, "lifetime_ps": 18, "percent_of_heat": 4.9}, {"branch": 3, "at": "q = (2/11, 1/11, 0)", "equivalent_wavevectors": 24, "frequency_cm-1": 135, "speed_km_per_s": 7.7, "lifetime_ps": 6.2, "percent_of_heat": 4.0}, {"branch": 3, "at": "q = (1/11, 1/11, 0)", "equivalent_wavevectors": 12, "frequency_cm-1": 86, "speed_km_per_s": 8.6, "lifetime_ps": 6.0, "percent_of_heat": 3.2}], "heat_capacity_weighted_anharmonic_linewidth_percent_of_frequency": 3.9, "cubic_forces_at_classical_thermal_displacements_percent_of_harmonic": 16, "four_phonon_percent_of_heat_carrying_phonons_scattering": 20, "tunnelling_percent_of_conductivity": 5}, "ground_state": {"method": "r²SCAN", "program": "dft", "energy_above_hull_meV_per_atom": 74, "magnetic_order": "none"}, "notes_on_the_results": {"notes": ["Its phonons live so long that scattering by electrons, which is left out, may well dominate. So the conductivity may be several times too high, and fall too fast with temperature.", "The conductivity would be 37% higher without four-phonon scattering, and unchanged in the relaxation-time approximation.", "Our own correction for the longest sound waves, which phono3py's mesh samples poorly, gives 11% of the conductivity.", "A separate calculation of its harmonic spectrum, by frozen waves, found no imaginary mode at its own wavevectors."]}, "run_times": {"this_property": ["Drawing of randomly displaced supercells: 1 s on 4 vCPUs (Intel Xeon).", "r²SCAN single point, 66 runs: from 9 s (24 atoms, 4×4×4 k-mesh) to 46 s (40 atoms, 128 k-points) on 16 vCPUs, summing to 21 min.", "phono3py and FourPhonon, phonon Boltzmann transport with three-phonon scattering and randomly sampled four-phonon processes, after a fit of force constants to given forces (8 atoms, 1,331 three-phonon q-points): 52 s on 16 vCPUs (AMD EPYC).", "Together these used 5.7 vCPU-hours."]}}